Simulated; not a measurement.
{"formula": "CuInZrTe3", "space_group": "P2_1/m", "property": "refractive index and optical absorption", "method": {"name": "r²SCAN+rVV10 by independent particles, moved to HSE06's gap, without excitons, local fields, phonons or spin–orbit coupling", "program": "dft", "known_error": "In our tests on 54 crystals with direct gaps over 1.2 eV, it missed the refractive index measured below the gap by 3% on average, while Abbe numbers were about a quarter too high, and absorption near the edge was often only half the measured."}, "notes": ["If p, d or f levels of Te form a band edge, spin–orbit coupling mixes them, which can brighten a weak or forbidden transition, though not one that parity forbids, and can shrink the spread between polarisations.", "The onsets share the error of HSE06's gap. In our tests on nine compounds of Cu with an early transition metal, HSE06 was usually too wide, by 0.3 eV on average, and in two such oxides of Ag it was within 0.25.", "Coordinates of k are in the reciprocal axes of the conventional cell.", "The remaining notes are on the crystal's structure and ground state.", "r²SCAN+rVV10 puts Cu's and Ag's filled d levels too high, so such a compound's gap is typically 0.6 to 1.1 eV too narrow, and can close."], "caution": "Some of these results are doubtful; see the notes after them.", "structure": {"cell": {"a": 8.471, "b": 4.063, "c": 10.505, "beta": 110.49}, "sites": [["Cu", "2e", 0.0816, 0.25, 0.1032], ["In", "2e", 0.282, 0.25, 0.7973], ["Zr", "2e", 0.7093, 0.25, 0.6736], ["Te", "2e", 0.058, 0.25, 0.3442], ["Te", "2e", 0.5582, 0.25, 0.3698], ["Te", "2e", 0.7541, 0.25, 0.9518]], "relaxed_in": "r²SCAN+rVV10", "starting_structure": "a calculated one from the Alexandria database"}, "values": {"refractive_index_at_long_wavelengths": 4.24, "electronic_permittivity": 18.0, "refractive_index_at_589_nm": 4.4, "refractive_index_at_589_nm_by_polarisation": {"at 7° from c": 4.54, "along b": 4.17, "nearly perpendicular to the bc plane": 4.53}, "birefringence_at_long_wavelengths": 0.628, "birefringence_at_589_nm": 0.368, "abbe_number": null, "onset_of_direct_absorption_at_1_per_μm_eV": 0.48, "onset_above_band_gap_eV": 0.26, "onset_of_direct_absorption_at_10_per_μm_eV": 0.83, "direct_absorption_at_589_nm_per_μm": 45, "efficiency_of_an_ideal_solar_cell_0.5_μm_thick_by_direct_absorption_percent": 1.9}, "ground_state": {"method": "r²SCAN+rVV10", "program": "dft", "energy_above_hull_meV_per_atom": 67, "magnetic_order": "none"}, "notes_on_the_results": {"notes": ["Every transition is moved up by 0.19 eV, which makes the least direct gap 0.45 eV, as in HSE06. The band gap in HSE06 is 0.22 eV, and without phonons nothing is absorbed between the two.", "The transition across r²SCAN+rVV10's least direct gap, at a point near k = (0.28, 0, −0.32), is weak: its Kane energy 2|p|²/m is 0.10 eV, as a mean over polarisations. The first transition at that point whose mean Kane energy is 1 eV or more lies 1.07 eV higher.", "Some polarisation reaches 1 per μm at 0.45 eV, and at 0.59 eV all of them do, a spread of 0.14 eV. The first polarisation lies at 20° from a and the last at 47° from c, 83° apart.", "Up to 7 eV, the mean ε₂, smoothed by 0.1 eV, has peaks of 8.9 at 0.9 eV and 17 at 2.1 eV.", "Light of 589 nm lies above the direct gap, so the index there is the real part of a complex one, which we haven't tested and which can change fast with the wavelength. The mean index doesn't rise from 656 nm to 486, where it is 4.62 and 3.59, so it has no Abbe number.", "Sunlight (AM1.5G) offers 69.0 mA/cm² above the band gap of 0.22 eV, of which a film 500 nm thick on a mirror, with no reflection at its front, absorbs 66.0 by direct transitions. With only the radiative loss of a perfect absorber with that gap, a film's efficiency would be 1.9%.", "Spin–orbit coupling, which is left out, narrows the least direct gap by 0.06 eV, and may move the onsets by as much.", "Spin–orbit coupling may invert these bands, which would make this spectrum's edge false.", "The remaining notes are on the crystal's structure and ground state.", "Spin–orbit coupling takes the ground state's density of states at the Fermi level from 0.00 to 0.03 per eV per atom."]}, "run_times": {"this_property": ["HSE06 single point with band energies, 3 runs (12 atoms, 48 k-points): from 36 s (bands at 10 k-points) to 41 s (bands at 9 k-points) on 16 vCPUs (AMD EPYC), summing to 1.9 min.", "HSE06 single point (12 atoms, 48 k-points): 26 s on 16 vCPUs (AMD EPYC).", "r²SCAN+rVV10 single point with independent-particle optics (12 atoms, 120 k-points, 60-point k-mesh for the optics, 163 bands, k·p interpolation between the k-points): 38 s on 16 vCPUs (AMD EPYC).", "r²SCAN+rVV10 single point with independent-particle optics (12 atoms, 120 k-points, 1 k-point for the optics, 26 empty bands): 19 s on 16 vCPUs (AMD EPYC).", "Together these used 53 vCPU-minutes."]}}